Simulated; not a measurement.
{"formula": "ZnIn2SnF6", "space_group": "R-3", "property": "dielectric response", "method": {"name": "r²SCAN perturbation theory, at 0 K", "program": "dft", "known_error": "In our tests against measurements, in r²SCAN, electronic permittivities of main-group and closed-shell compounds were typically 4% too high (65 crystals)."}, "notes": ["The indices and the reflectance, at normal incidence, hold well below the gap and above the vibrations, and the polarisability is by Clausius and Mossotti's relation. A single permittivity is a mean over directions, and the single index and the reflectance follow from the mean electronic permittivity. The principal indices are listed lowest first, and the birefringence is their spread.", "Tensors have x along a and y in the plane of a and b, and a Born tensor is that of the atom at its site's listed position, with a row for each direction of the field.", "The listed frequencies are harmonic, at Γ and transverse, with each degenerate set given once, and a negative one is imaginary. Stability away from Γ wasn't calculated.", "The values leave out spin–orbit coupling.", "The remaining notes are on the crystal's structure and ground state.", "The gap of a halide in r²SCAN is typically 25 to 35% too narrow, by our tests."], "caution": "Some of these results are doubtful; see the notes after them.", "structure": {"cell": {"a": 6.589, "c": 12.777}, "sites": [["Zn", "3a", 0, 0, 0], ["In", "6c", 0, 0, 0.2426], ["Sn", "3b", 0, 0, 0.5], ["F", "18f", 0.0506, 0.2561, 0.1046]], "relaxed_in": "r²SCAN", "starting_structure": "a calculated one from the Alexandria database"}, "values": {"static_permittivity": null, "electronic_permittivity": 4.98, "ionic_permittivity": null, "refractive_index": 2.23, "principal_refractive_indices": [1.973, 1.973, 2.677], "birefringence": 0.704, "reflectance_below_the_gap": 0.145, "electronic_polarisability_Å3_per_formula_unit": 21.8, "static_permittivity_tensor": null, "electronic_permittivity_tensor": [[3.89, 0, 0], [0, 3.89, 0], [0, 0, 7.17]], "born_charges_e": [{"site": "Zn", "mean": 2.66, "tensor": [[2.36, 0.11, 0], [-0.11, 2.36, 0], [0, 0, 3.26]]}, {"site": "In", "mean": 2.18, "tensor": [[2.02, 0.01, 0], [-0.01, 2.02, 0], [0, 0, 2.5]]}, {"site": "Sn", "mean": 3.68, "tensor": [[3.51, -0.1, 0], [0.1, 3.51, 0], [0, 0, 4.01]]}, {"site": "F", "mean": -1.78, "tensor": [[-1.2, 0.1, -0.22], [0.11, -2.1, 0.17], [-0.55, 0.35, -2.05]]}], "infrared_active_frequencies_cm-1": [-26, 64, 78, 139, 180, 191, 191, 229, 281, 357], "permittivity_that_each_adds": null, "other_optical_frequencies_cm-1": [63, 124, 139, 175, 219, 228, 238, 420], "highest_polar_longitudinal_frequency_cm-1": 367}, "ground_state": {"method": "r²SCAN", "program": "dft", "energy_above_hull_meV_per_atom": 113, "magnetic_order": "none"}, "notes_on_the_results": {"notes": ["The static permittivity is too unsure to count as a result. A polar vibration, at 26i cm⁻¹, is too near zero to tell whether the crystal would distort, since for such a vibration a real frequency under 27 cm⁻¹ can't be told from an imaginary one. From the electrons and the real vibrations alone, the static permittivity would be 11.4 in the plane of a and b and 54.4 along c, with a mean of 25.8. That leaves out a polar vibration that came out imaginary or at zero, so a real crystal's value may be far higher for a field along that vibration's dipole.", "The lowest optical vibration's kinetic energy is 50% F, 19% Sn, 15% Zn and 15% In, and the highest one's 100% F.", "The structure's symmetry forbids piezoelectricity."]}, "run_times": {"this_property": ["r²SCAN DFPT Γ-point phonons, permittivity and Born charges with their ground state (10 atoms, 80 k-points, further k-points of its own for the field's response): 31 s on 16 vCPUs (Intel Xeon).", "r²SCAN DFPT Γ-point phonons with their ground state (10 atoms, 400 k-points): 82 s on 16 vCPUs (Intel Xeon).", "Together these used 30 vCPU-minutes."]}}